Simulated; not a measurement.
{"formula": "Si2SeS3", "space_group": "Cm", "property": "Pockels effect", "method": {"name": "r²SCAN perturbation theory for χ⁽²⁾, the Raman tensors and the Born charges, and r²SCAN+rVV10 finite displacements for the vibrations at Γ, in a clamped cell at 0 K and at low optical frequency", "program": "The DFT code, with our own scripts for combining those by Veithen, Gonze and Ghosez's formula", "known_error": "In our tests on ten bulk crystals with gaps over 1.5 eV in r²SCAN, a main entry was typically 16% from the measured one and 0.6 to 1.3 times it, but three or four times off against films of AlN and GaN, and other entries were rougher."}, "notes": ["r is in Voigt's notation, with x along a, y along b and z normal to both. Symmetry gives the entries that aren't listed, and all change sign in the inverted crystal.", "Each largest value is over all polarisations of the light and directions of the field. The field's sense, which isn't given, is the one that makes r positive, and its parts' signs follow that.", "A field E changes the refractive index n by −n³rE/2.", "The electrons' and the ions' parts are given for the six largest entries only.", "The remaining notes are on the crystal's structure and ground state.", "The gap in r²SCAN+rVV10 is typically 20 to 30% too narrow, by our tests."], "structure": {"cell": {"a": 11.173, "b": 5.597, "c": 5.618, "beta": 119.97}, "sites": [["Si", "4b", 0, 0.2472, 0], ["Se", "2a", 0.3722, 0, 0.6461], ["S", "2a", 0.1181, 0, 0.9115], ["S", "2a", 0.6164, 0, 0.3186], ["S", "2a", 0.8865, 0, 0.1012]], "relaxed_in": "r²SCAN+rVV10", "starting_structure": "a calculated one from the Open Quantum Materials Database"}, "values": {"largest_r_pm_per_V": 0.44, "largest_n3r_pm_per_V": 2.93, "largest_n3r_over_the_permittivity_along_the_field_pm_per_V": 0.74, "of_the_largest_r": {"light_polarised": "at θ = 81° from z and φ = 180° from x", "field": "at θ = 64° from z and φ = 0° from x", "electrons_part_pm_per_V": 0.4, "ions_part_pm_per_V": 0.05, "clamped_permittivity_along_the_field": 3.98, "vibrations_that_give_most": [{"frequency_cm-1": 389, "part_pm_per_V": 0.28, "kinetic_energy": "76% on S and 16% on Si"}, {"frequency_cm-1": 531, "part_pm_per_V": -0.27, "kinetic_energy": "63% on Si and 32% on S"}]}, "r_pm_per_V": {"r11": -0.4, "r33": -0.31, "r13": -0.18, "r23": -0.09, "r53": 0.06, "r62": -0.04, "r21": -0.03, "r51": 0.03, "r42": -0.03, "r31": 0.02}, "electrons_parts_pm_per_V": {"r11": -0.41, "r33": -0.26, "r13": -0.16, "r23": -0.06, "r53": 0.02, "r62": -0.04}, "ions_parts_pm_per_V": {"r11": 0.01, "r33": -0.05, "r13": -0.01, "r23": -0.02, "r53": 0.03, "r62": 0.0}, "refractive_indices_for_light_polarised": {"at θ = 57° from z and φ = 180° from x": 1.862, "at θ = 33° from z and φ = 0° from x": 1.946, "along b": 2.253}}, "ground_state": {"method": "r²SCAN+rVV10", "program": "dft", "energy_above_hull_meV_per_atom": 13, "magnetic_order": "none"}, "notes_on_the_results": {"notes": ["The electrons' response keeps r²SCAN's own gap, which is about 3.0 eV on its k-mesh, though a mesh can miss the band edges. The cell is clamped, as above its acoustic resonances, so the part that a piezoelectric strain adds is left out.", "The product n³r is largest for about the same light and field as r.", "The ratio of n³r to the clamped permittivity along the field is largest for about the same light and field as r."]}, "run_times": {"this_property": ["r²SCAN DFPT Raman tensors and χ⁽²⁾ with their ground state (6 atoms, 3×3×3 k-mesh, 5×5×5 k-mesh for the density and further k-points of its own for the field's response): 25 s on 16 vCPUs (AMD EPYC).", "r²SCAN+rVV10 finite-difference Γ-point phonons with their ground state (6 atoms, 4×4×4 k-mesh): 37 s on 16 vCPUs (AMD EPYC).", "r²SCAN DFPT permittivity and Born charges with their ground state (6 atoms, 4×4×4 k-mesh, further k-points of its own for the field's response): 12 s on 16 vCPUs (AMD EPYC).", "Together these used 20 vCPU-minutes."]}}